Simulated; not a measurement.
{"formula": "Ba(ClO3)2", "space_group": "Fdd2", "property": "dielectric response", "method": {"name": "r²SCAN perturbation theory, at 0 K", "program": "dft", "known_error": "In our tests against measurements, in r²SCAN, electronic permittivities of main-group and closed-shell compounds were typically 4% too high (65 crystals), and static ones under 20 were 4% off (85, mostly measured at room temperature)."}, "notes": ["The indices and the reflectance, at normal incidence, hold well below the gap and above the vibrations, and the polarisability is by Clausius and Mossotti's relation. A single permittivity is a mean over directions, and the single index and the reflectance follow from the mean electronic permittivity. The principal indices are listed lowest first, and the birefringence is their spread.", "Tensors have x along a and y in the plane of a and b, and a Born tensor is that of the atom at its site's listed position, with a row for each direction of the field. An element's sites are numbered in the structure's order.", "The listed frequencies are harmonic, at Γ and transverse, with each degenerate set given once. Stability away from Γ wasn't calculated.", "The static permittivity is for a cell that keeps its shape, so it leaves out any part from a piezoelectric strain.", "The remaining notes are on the crystal's structure and ground state.", "The gap in r²SCAN is typically 20 to 30% too narrow, by our tests."], "structure": {"cell": {"a": 11.821, "b": 13.448, "c": 7.692}, "sites": [["Ba", "8a", 0, 0, 0], ["Cl", "16b", 0.0504, 0.2304, 0.6898], ["O", "16b", 0.0224, 0.3575, 0.2329], ["O", "16b", 0.0331, 0.1922, 0.1303], ["O", "16b", 0.1194, 0.2032, 0.5374]], "relaxed_in": "r²SCAN", "starting_structure": "a calculated one from the Materials Project"}, "values": {"static_permittivity": 6.55, "electronic_permittivity": 2.52, "ionic_permittivity": 4.02, "refractive_index": 1.59, "principal_refractive_indices": [1.553, 1.604, 1.61], "birefringence": 0.057, "reflectance_below_the_gap": 0.052, "electronic_polarisability_Å3_per_formula_unit": 12.3, "static_permittivity_tensor": [[7.56, 0, 0], [0, 6.46, 0], [0, 0, 5.63]], "electronic_permittivity_tensor": [[2.57, 0, 0], [0, 2.59, 0], [0, 0, 2.41]], "born_charges_e": [{"site": "Ba", "mean": 2.88, "tensor": [[2.98, -0.15, 0], [0.09, 2.88, 0], [0, 0, 2.78]]}, {"site": "Cl", "mean": 2.4, "tensor": [[2.48, -0.28, -0.84], [-0.32, 2.74, -0.42], [-0.98, -0.42, 1.99]]}, {"site": "O1", "mean": -1.29, "tensor": [[-1.22, -0.45, -0.14], [-0.62, -1.75, -0.35], [-0.55, -0.76, -0.91]]}, {"site": "O2", "mean": -1.33, "tensor": [[-1.45, 0.41, 0.18], [0.84, -1.74, -0.6], [-0.06, -0.24, -0.8]]}, {"site": "O3", "mean": -1.22, "tensor": [[-1.3, 0.29, 1.23], [0.12, -0.69, -0.13], [0.64, -0.17, -1.66]]}], "infrared_active_frequencies_cm-1": [45, 50, 63, 65, 69, 93, 104, 107, 116, 120, 121, 122, 124, 127, 136, 142, 144, 167, 176, 187, 467, 469, 473, 502, 506, 506, 610, 616, 617, 904, 905, 925, 941, 941, 949, 1020, 1020, 1030], "permittivity_that_each_adds": [0.0, 0.54, 0.24, 0.15, 0.18, 0.47, 0.03, 0.02, 0.28, 0.18, 0.49, 0.08, 0.12, 0.08, 0.18, 0.09, 0.01, 0.12, 0.14, 0.16, 0.01, 0.0, 0.0, 0.02, 0.0, 0.02, 0.01, 0.02, 0.0, 0.01, 0.17, 0.06, 0.0, 0.01, 0.0, 0.07, 0.0, 0.06], "other_optical_frequencies_cm-1": [57, 78, 109, 117, 131, 145, 163, 473, 507, 613, 911, 944, 1027], "highest_polar_longitudinal_frequency_cm-1": 1079}, "ground_state": {"method": "r²SCAN", "program": "dft", "energy_above_hull_meV_per_atom": 131, "magnetic_order": "none"}, "notes_on_the_results": {"notes": ["Of the 4.02 that the ions add to the mean permittivity, 0.54 comes from the vibration at 50 cm⁻¹ (kinetic energy 75% O and 17% Cl), 0.49 from that at 121 cm⁻¹ (46% O, 39% Ba and 15% Cl) and 0.47 from that at 93 cm⁻¹ (47% O and 46% Ba). The polar vibrations' mean frequency, weighted by what each adds and taken over inverse squares, is 88 cm⁻¹.", "The lowest optical vibration's kinetic energy is 84% O and 13% Cl, and the highest one's 65% O and 35% Cl."]}, "run_times": {"this_property": ["r²SCAN DFPT Γ-point phonons, permittivity and Born charges with their ground state (18 atoms, 32 k-points, further k-points of its own for the field's response): 54 s on 16 vCPUs (Intel Xeon)."]}}